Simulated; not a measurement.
{"formula": "Mn6Ga2C", "space_group": "P4/mmm", "property": "magnetocrystalline anisotropy and orbital moments", "method": {"name": "r²SCAN with spin–orbit coupling, in the projected form, by second variation, summed by tetrahedra, without the spins' canting", "program": "dft", "known_error": "On 20 ferromagnetic metals in our tests, given their measured structures and orders, it had the measured easy direction for 16 and the anisotropy constant within a factor of two for 10, but another order can reverse its sign. r²SCAN has no unique form for spins that can tilt. On 60 random magnets with small cells, in the DFT code but with smearing, older PAW data and coarser k-meshes, the spin–orbit part in its multicollinear form, which we trust less, differed from the projected form's by a median of 21%, and had the other sign for 6."}, "notes": ["The anisotropy is for 0 K, and includes the dipolar energy. We haven't tested the orbital moments against measurements.", "The remaining notes are on the crystal's structure and ground state.", "r²SCAN can give a metal moments that are too large, or that the real one lacks, and can choose the wrong order.", "r²SCAN's large moments on Mn made several metals' volumes over 5% too large in our tests."], "values": {"anisotropy_constant_MJ_per_m3": -1.4, "anisotropy_energy_meV_per_magnetic_atom": -0.17, "easy_plane_at_right_angles_to": "c", "direction_is_clear_of_the_k_point_error": true, "field_that_turns_it_out_of_the_plane_T": 7.2, "spin_magnetisation_T": 0.49, "orbital_moments_μB": {"spins along c": {"Mn1": 0.005, "Mn2": 0.008, "Mn3": 0.012}, "spins along a": {"Mn1": 0.01, "Mn2": 0.011, "Mn3": 0.011}}}, "structure": {"cell": {"a": 3.966, "c": 7.592}, "sites": [["Mn", "2e", 0, 0.5, 0.5], ["Mn", "2f", 0, 0.5, 0], ["Mn", "2g", 0, 0, 0.2581], ["Ga", "2h", 0.5, 0.5, 0.248], ["C", "1a", 0, 0, 0]], "relaxed_in": "r²SCAN", "starting_structure": "a calculated one, made by putting other elements into a structure from the Materials Project or the Crystallography Open Database and relaxing it with the learned potential PET-OMat"}, "ground_state": {"method": "r²SCAN", "program": "dft", "energy_above_hull_meV_per_atom": 1, "magnetic_order": "ferrimagnetic"}, "notes_on_the_results": {"notes": ["In the calculated order, spins are opposed in all of the Mn1–Mn3 pairs at 2.70 Å and in none of the Mn2–Mn3 pairs at 2.79 Å. An element's sites are numbered as they come in the structure. The real crystal's pattern can be another.", "Spin–orbit coupling is added to the collinear state by second variation. In r²SCAN the spin moments within atomic spheres are Mn1 −3.84, Mn2 2.88, Mn3 2.92, Ga −0.08, C −0.23 μB.", "The spins lie in the plane at right angles to c. Along c they cost 0.175 meV per magnetic atom more, so K = −1.40 MJ/m³, to within about 0.01 from the k-points and how they are summed.", "In meV per magnetic atom, the energy along a less that along c is made of −0.040 from spin–orbit coupling in second variation with smearing, −0.002 from removing the smearing and −0.132 from the dipolar fields between the atoms (without a sample's shape). Half the change in each element's spin–orbit energy is Mn −0.031, Ga −0.008, C +0.000. That splits what two elements cause together equally between them, and would add up to the first part if second order were exact.", "Orbital moments are means over a site's atoms, projected on orthogonalised (Löwdin) atomic orbitals, in second variation, and positive where parallel to the atom's spin.", "As a magnet it has no easy axis, and so no magnetic hardness.", "The dipolar part is summed over the spin density of the run without spin–orbit coupling. It leaves out each atom's field on itself, taking an atom to be all the points that lie nearest to it. With touching spheres as the atoms, it would be −0.133 meV per magnetic atom, in place of −0.132.", "In its projected form, r²SCAN sees the spin density only along the direction that is being tested, so a tilt of the spins away from that direction has no exchange field. Symmetry lets the spins cant when they lie along some of these directions. The projected form leaves out the energy of that canting, which can exceed the whole anisotropy, and reverse its sign.", "The finest k-mesh has 3,456 points. The directions' energies are summed on it by tetrahedra, which have no smearing but converge more slowly with the k-mesh. The density, the spin and orbital moments and the elements' shares have a Gaussian smearing of 0.1 eV. The PAW data and the cutoff, of 528 eV, are the defaults of the DFT code."]}, "run_times": {"this_property": ["r²SCAN single point (9 atoms, 432 k-points, spin-polarised): 27 s on 4 vCPUs (Intel Xeon).", "NumPy and SciPy, dipolar sum over the spin density: 6 s on 4 vCPUs (Intel Xeon).", "r²SCAN single point with force-theorem magnetic anisotropy, continued from the converged state (9 atoms, 432 k-points, 3,456-point k-mesh for the non-self-consistent bands, spin-polarised): 4.6 min on 4 vCPUs (Intel Xeon).", "Together these used 21 vCPU-minutes."]}}